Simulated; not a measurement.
{"formula": "ZnNiAl4O8", "space_group": "R3m", "property": "infrared spectrum", "method": {"name": "r²SCAN+U (U = 2.4 eV on Ni), from the harmonic vibrations at Γ and the Born charges, with those charges from Berry phases, and with the electronic permittivity in HSE06", "program": "dft", "known_error": "In our tests of r²SCAN on 200 measured infrared and Raman lines of 41 crystals, half of the frequencies were within 1.6% and nine in ten within 7%, soft ones worst, but no intensity was compared with a measurement; none of those tests was on a magnet."}, "notes": ["In our tests HSE06's electronic permittivity was 5% below the measured one in MnO, and 7 to 25% below PBEsol+U's in four oxides.", "By symmetry, the optical modes are 10A1 + 13E, seen in both Raman and infrared spectra; and 3A2, seen in neither.", "Only a few kinds of bond are examined in naming a mode's motion, so it may also stretch others.", "The magnetic order has less symmetry than the atoms, and the modes are averaged over its domains, so any splitting that it causes is left out.", "The lines are at their harmonic, transverse frequencies. Stability away from Γ wasn't calculated. Intensities are areas, averaged over directions and for a mole of the formula as it's written. A relative one has the largest as 100, and is null where symmetry forbids the line. Brackets give the direction of the field that is absorbed. Only the main shares of the kinetic energy are given.", "The remaining notes are on the crystal's structure and ground state.", "In our tests on oxides of divalent Mn or Ni, the gap in r²SCAN with a U was mostly too narrow, by up to 1.8 eV.", "r²SCAN+U can choose the wrong magnetic order, or give one to a crystal that really has none.", "With a U, an order of the d orbitals can distort a crystal far more than it really does."], "structure": {"cell": {"a": 5.697, "c": 14.111}, "sites": [["Zn", "3a", 0, 0, 0], ["Ni", "3a", 0, 0, 0.2532], ["Al", "3a", 0, 0, 0.625], ["Al", "9b", 0.1669, 0.8331, 0.4589], ["O", "3a", 0, 0, 0.3919], ["O", "3a", 0, 0, 0.861], ["O", "9b", 0.1477, 0.8523, 0.713], ["O", "9b", 0.1845, 0.8155, 0.2033]], "relaxed_in": "r²SCAN+U (U = 2.4 eV on Ni)", "starting_structure": "a calculated one, made by putting other elements into a structure from the Materials Project or the Crystallography Open Database and relaxing it with the learned potential PET-OMat"}, "values": {"infrared_active_lines": 23, "strongest_line_cm-1": 488, "its_intensity_km_per_mol": 3203, "total_intensity_km_per_mol": 10051, "highest_polar_longitudinal_frequency_cm-1": 837, "lines": [{"frequency_cm-1": 194, "symmetry": "A1 (∥ c)", "relative_intensity": 0, "raman_active": true, "kinetic_energy": "Zn 66%, Ni 24%"}, {"frequency_cm-1": 197, "symmetry": "E (⊥ c)", "relative_intensity": 0, "raman_active": true, "kinetic_energy": "Ni 48%, Zn 45%"}, {"frequency_cm-1": 216, "symmetry": "E (⊥ c)", "relative_intensity": 7, "raman_active": true, "kinetic_energy": "Zn 29%, Ni 26%, O 25%"}, {"frequency_cm-1": 233, "symmetry": "A1 (∥ c)", "relative_intensity": 3, "raman_active": true, "kinetic_energy": "Ni 50%, Al 21%, O 20%"}, {"frequency_cm-1": 252, "symmetry": "A2", "relative_intensity": null, "raman_active": false, "kinetic_energy": "Al 80%, O 20%"}, {"frequency_cm-1": 259, "symmetry": "E (⊥ c)", "relative_intensity": 0, "raman_active": true, "kinetic_energy": "Al 79%, O 21%"}, {"frequency_cm-1": 357, "symmetry": "E (⊥ c)", "relative_intensity": 0, "raman_active": true, "kinetic_energy": "O 99%"}, {"frequency_cm-1": 359, "symmetry": "A2", "relative_intensity": null, "raman_active": false, "kinetic_energy": "O 100%"}, {"frequency_cm-1": 395, "symmetry": "E (⊥ c)", "relative_intensity": 0, "raman_active": true, "kinetic_energy": "Al 94%"}, {"frequency_cm-1": 408, "symmetry": "E (⊥ c)", "relative_intensity": 2, "raman_active": true, "kinetic_energy": "O 93%"}, {"frequency_cm-1": 466, "symmetry": "E (⊥ c)", "relative_intensity": 18, "raman_active": true, "kinetic_energy": "O 74%, Al 26%", "motion": "stretches Al–O"}, {"frequency_cm-1": 466, "symmetry": "A2", "relative_intensity": null, "raman_active": false, "kinetic_energy": "O 80%, Al 20%", "motion": "stretches Al–O"}, {"frequency_cm-1": 477, "symmetry": "A1 (∥ c)", "relative_intensity": 66, "raman_active": true, "kinetic_energy": "Al 59%, O 38%", "motion": "stretches Al–O"}, {"frequency_cm-1": 488, "symmetry": "E (⊥ c)", "relative_intensity": 100, "raman_active": true, "kinetic_energy": "Al 55%, O 42%", "motion": "stretches Al–O"}, {"frequency_cm-1": 502, "symmetry": "A1 (∥ c)", "relative_intensity": 3, "raman_active": true, "kinetic_energy": "O 93%"}, {"frequency_cm-1": 515, "symmetry": "E (⊥ c)", "relative_intensity": 7, "raman_active": true, "kinetic_energy": "O 92%"}, {"frequency_cm-1": 546, "symmetry": "E (⊥ c)", "relative_intensity": 28, "raman_active": true, "kinetic_energy": "O 46%, Al 46%"}, {"frequency_cm-1": 548, "symmetry": "A1 (∥ c)", "relative_intensity": 10, "raman_active": true, "kinetic_energy": "O 53%, Al 40%"}, {"frequency_cm-1": 595, "symmetry": "E (⊥ c)", "relative_intensity": 0, "raman_active": true, "kinetic_energy": "O 99%", "motion": "stretches Al–O"}, {"frequency_cm-1": 645, "symmetry": "A1 (∥ c)", "relative_intensity": 14, "raman_active": true, "kinetic_energy": "O 72%, Al 28%", "motion": "stretches Al–O"}, {"frequency_cm-1": 651, "symmetry": "E (⊥ c)", "relative_intensity": 42, "raman_active": true, "kinetic_energy": "O 62%, Al 37%", "motion": "stretches Al–O"}, {"frequency_cm-1": 655, "symmetry": "E (⊥ c)", "relative_intensity": 2, "raman_active": true, "kinetic_energy": "O 96%"}, {"frequency_cm-1": 656, "symmetry": "A1 (∥ c)", "relative_intensity": 9, "raman_active": true, "kinetic_energy": "O 76%, Al 24%", "motion": "stretches Al–O"}, {"frequency_cm-1": 670, "symmetry": "A1 (∥ c)", "relative_intensity": 2, "raman_active": true, "kinetic_energy": "Al 96%", "motion": "stretches Al–O"}, {"frequency_cm-1": 769, "symmetry": "A1 (∥ c)", "relative_intensity": 0, "raman_active": true, "kinetic_energy": "O 100%", "motion": "stretches Zn–O and Al–O"}, {"frequency_cm-1": 782, "symmetry": "A1 (∥ c)", "relative_intensity": 0, "raman_active": true, "kinetic_energy": "O 100%"}]}, "ground_state": {"method": "r²SCAN+U", "program": "dft", "energy_above_hull_meV_per_atom": 31, "magnetic_order": "antiferromagnetic"}, "notes_on_the_results": {"notes": ["The Born charges, as means over directions and each element's atoms, are 2.09 for Zn, 2.06 for Ni, 2.95 for Al and −1.99 for O. A flat surface's strongest phonon polariton, at which the permittivity is −1, lies at 780 cm⁻¹, and most of its motion is that of lines of higher frequency than the one at 488 cm⁻¹.", "The remaining notes are on the crystal's structure and ground state.", "The crystal's structure is within 0.1 Å of space group F-43m.", "The crystal's relaxation began in space group F-43m with 14 atoms in the primitive cell, and didn't keep that symmetry."]}, "run_times": {"this_property": ["r²SCAN+U finite-difference Γ-point phonons with their ground state (28 atoms, 32 k-points, spin-polarised): 10 min on 16 vCPUs (AMD EPYC).", "r²SCAN+U single point with Berry-phase polarisation, 51 runs (28 atoms, 48 k-points, spin-polarised): 15 s to 5.3 min each on 4 vCPUs, summing to 62 min.", "HSE06 single point (28 atoms, 15 k-points, spin-polarised): 12 min on 16 vCPUs (AMD EPYC).", "HSE06 DFPT permittivity and Born charges with their ground state (28 atoms, 15 k-points, spin-polarised): 14 min on 32 vCPUs (AMD EPYC).", "Together these used 17 vCPU-hours."]}}